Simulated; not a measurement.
{"formula": "Ca6Al2Sb", "space_group": "Immm", "property": "relaxed structure and formation energy", "method": {"name": "r²SCAN", "program": "dft", "known_error": "On alloys and other crystals with few anions or none in our tests, it missed measured formation enthalpies by 0.05 eV per atom and volumes by 1.5% on average. Its competing phases and elements may have used any of our builds. Put on one zero, their energies agreed within 0.13 meV per atom in nine of ten, but about one magnetic run in fifty ended in another state."}, "notes": ["A learned potential took the relaxation's first steps, and DFT finished it. No distortion of lower symmetry was looked for, except any that an order of spins or orbitals brings, so the crystal may be unstable against one.", "The values with spin–orbit coupling rest on a further run, with no atom moved. All the others leave it out.", "The hull is built from a list of measured and predicted phases of these elements, in the same method. Most of those were relaxed by a learned potential and then loosely by DFT, which in a few left the potential's cell as it was.", "The states at the Fermi level are averaged over about 0.1 eV.", "A label such as Ca1 counts that element's sites, in the structure's order.", "The formation energy is relative to fcc Ca, fcc Al and rhombohedral Sb.", "Our list of phases has no other structure of this formula, so none was compared."], "structure": {"cell": {"a": 10.056, "b": 10.217, "c": 11.197}, "sites": [["Ca", "8l", 0, 0.2907, 0.2418], ["Ca", "8m", 0.2065, 0, 0.1721], ["Ca", "8n", 0.2679, 0.318, 0], ["Al", "4g", 0, 0.1349, 0], ["Al", "4i", 0, 0, 0.3857], ["Sb", "2b", 0, 0.5, 0.5], ["Sb", "2d", 0.5, 0, 0.5]], "relaxed_in": "r²SCAN", "before_relaxation": {"source": "a calculated one from the Alexandria database", "space_group": "Immm", "cell": {"a": 10.086, "b": 10.294, "c": 11.059}, "sites": [["Ca", "8l", 0, 0.291, 0.242], ["Ca", "8m", 0.2092, 0, 0.1727], ["Ca", "8n", 0.2678, 0.3178, 0], ["Al", "4g", 0, 0.1336, 0], ["Al", "4i", 0, 0, 0.3831], ["Sb", "2b", 0, 0.5, 0.5], ["Sb", "2d", 0.5, 0, 0.5]]}}, "values": {"formation_energy_eV_per_atom": -0.402, "energy_above_hull_meV_per_atom": 96, "cohesive_energy_eV_per_atom": 2.87, "band_gap_eV": 0.0, "states_at_fermi_level_per_eV_per_atom": 0.64, "unenhanced_sommerfeld_coefficient_mJ_per_K2_per_mol_of_atoms": 1.5, "density_g_per_cm3": 2.4, "volume_Å3_per_atom": 31.96, "magnetic_order": "none", "formation_energy_with_spin_orbit_eV_per_atom": -0.401, "band_gap_with_spin_orbit_eV": 0.0, "states_at_fermi_level_with_spin_orbit_per_eV_per_atom": 0.64, "dimensions_of_bonding": 3, "is_polar": false, "nearest_neighbours_Å": {"Al–Al": 2.56, "Ca–Al": 3.14, "Ca–Sb": 3.27}, "neighbours": {"Ca1": "2 Al at 3.14 and 3.38 Å, 2 Sb at 3.45 and 3.60 Å and 8 Ca at 3.71 to 3.88 Å", "Ca2": "3 Al (2 at 3.15 and 1 at 3.17 Å), 1 Sb at 3.53 Å and 10 Ca at 3.71 to 4.15 Å", "Ca3": "3 Al (2 at 3.25 and 1 at 3.28 Å), 2 Sb at 3.27 and 4.00 Å and 9 Ca at 3.72 to 4.12 Å", "Al1 and Al2": "1 Al at 2.56 to 2.76 Å and 8 Ca at 3.14 to 3.38 Å", "Sb1": "12 Ca (4 at 3.53, 4 at 3.60 and 4 at 4.00 Å) [icosahedron]", "Sb2": "8 Ca (4 at 3.27 and 4 at 3.45 Å)"}, "shortest_distances_of_other_pairs_Å": {"Al–Sb": 3.73}, "lowest_mixture_of_other_formulas": [{"formula": "Ca8Al3", "space_group": "P-1", "share_of_atoms": 0.597, "formation_energy_eV_per_atom": -0.185, "structure_is_from": "the Materials Project"}, {"formula": "Ca5Sb3", "space_group": "Pnma", "share_of_atoms": 0.296, "formation_energy_eV_per_atom": -1.194, "structure_is_from": "the Materials Project"}, {"formula": "Ca4Al5", "space_group": "P6_3/mmc", "share_of_atoms": 0.107, "formation_energy_eV_per_atom": -0.315, "structure_is_by_analogy": true}], "energy_above_that_mixture_meV_per_atom": 96}, "notes_on_the_results": {"notes": ["No lower state came from starting with parallel or opposed spins. The first, coarse run had moments, which died in the relaxation."]}, "run_times": {"relaxation_and_ground_state": ["The learned potential PET-MAD, first guess at the structure, which DFT may not use (18 atoms): 13 s on 4 vCPUs (AMD EPYC).", "r²SCAN single point, 2 runs (18 atoms): 13 s (72 k-points, light settings) and 18 s (16 k-points, spin-polarised) on 4 vCPUs (AMD EPYC).", "r²SCAN single point, 9 runs (18 atoms): from 9 s to 30 s (both of those: 72 k-points, spin-polarised, light settings) on 16 vCPUs, summing to 2.9 min.", "r²SCAN relaxation, 2 runs (18 atoms, 72 k-points, spin-polarised, 6 steps): 80 s to 1.9 min each on 16 vCPUs (Intel Xeon).", "r²SCAN single point with band energies (18 atoms, 96 k-points, bands at 90 k-points): 26 s on 16 vCPUs (Intel Xeon).", "r²SCAN single point with density of states (18 atoms, 32 k-points, 256-point k-mesh for the density of states): 11 s on 16 vCPUs (AMD EPYC).", "r²SCAN+SOC single point with density of states (18 atoms, 32 k-points, 256-point k-mesh for the density of states): 30 s on 16 vCPUs (AMD EPYC).", "Together these used 2.0 vCPU-hours."]}}